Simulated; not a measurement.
{"formula": "Ce3PN5", "space_group": "I4/mcm", "property": "relaxed structure and formation energy", "method": {"name": "r²SCAN", "program": "dft", "known_error": "On compounds other than oxides and halides in our tests, it missed measured formation enthalpies by 0.06 eV per atom and volumes by 1.6% on average. Its competing phases and elements may have used any of our builds. Put on one zero, their energies agreed within 0.13 meV per atom in nine of ten, but about one magnetic run in fifty ended in another state."}, "notes": ["A learned potential took the relaxation's first steps, and DFT finished it. No distortion of lower symmetry was looked for, except any that an order of spins or orbitals brings, so the crystal may be unstable against one.", "The hull is built from a list of measured and predicted phases of these elements, in the same method. Most of those were relaxed by a learned potential and then loosely by DFT, which in a few left the potential's cell as it was.", "A label such as Ce1 counts that element's sites, in the structure's order.", "The formation energy is relative to fcc Ce, black P (measured enthalpies usually start from red P or else from white P, which lies higher) and N₂ molecules.", "Our list of phases has no other structure of this formula, so none was compared.", "r²SCAN leaves the 4f electron of trivalent Ce at the Fermi level, which can make an insulator a metal. A partly filled 4f shell has several states in r²SCAN, and a calculation can end in one that is up to 0.1 eV per atom above the lowest.", "Beside the open 4f shell of trivalent Ce, Eu or Yb, the gap in r²SCAN usually opens at the 4f levels, and was 4 to 8 times too narrow in our tests on five oxides.", "r²SCAN can choose the wrong magnetic order, or give one to a crystal that really has none.", "The moment on Ce is the spin alone, without the orbital moment, which opposes the spin and is usually larger."], "values": {"formation_energy_eV_per_atom": -1.542, "energy_above_hull_meV_per_atom": 0, "cohesive_energy_eV_per_atom": 5.9, "band_gap_eV": 0.12, "gap_is_direct": false, "least_direct_gap_eV": 0.16, "density_g_per_cm3": 7.21, "volume_Å3_per_atom": 13.35, "magnetic_order": "ferromagnetic", "kind_of_order_is_decided_in_this_method": true, "net_moment_μB_per_formula_unit": 2.0, "dimensions_of_bonding": 3, "is_polar": false, "nearest_neighbours_Å": {"P–N": 1.65, "Ce–N": 2.41}, "neighbours": {"Ce1": "10 N (2 at 2.72 and 8 at 2.79 Å)", "Ce2": "8 N (2 at 2.41, 2 at 2.44 and 4 at 2.70 Å)", "P": "4 N at 1.65 Å", "N1": "6 Ce (4 at 2.44 and 2 at 2.72 Å)", "N2": "1 P at 1.65 Å and 5 Ce (1 at 2.41, 2 at 2.70 and 2 at 2.79 Å)"}, "shortest_distances_of_other_pairs_Å": {"Ce–Ce": 3.37}, "lowest_mixture_of_other_formulas": [{"formula": "Ce2PN4", "space_group": "Pnma", "share_of_atoms": 0.778, "formation_energy_eV_per_atom": -1.49, "structure_is_by_analogy": true}, {"formula": "CeN", "space_group": "Fm-3m", "share_of_atoms": 0.222, "formation_energy_eV_per_atom": -1.7, "structure_is_from": "the Materials Project"}], "energy_above_that_mixture_meV_per_atom": -6}, "structure": {"cell": {"a": 6.651, "c": 10.865}, "sites": [["Ce", "4a", 0, 0, 0.25], ["Ce", "8h", 0.179, 0.679, 0], ["P", "4b", 0, 0.5, 0.25], ["N", "4c", 0, 0, 0], ["N", "16l", 0.1361, 0.6361, 0.3462]], "relaxed_in": "r²SCAN", "before_relaxation": {"source": "a calculated one from the Alexandria database", "space_group": "I4/mcm", "cell": {"a": 6.656, "c": 10.839}, "sites": [["Ce", "4a", 0, 0, 0.25], ["Ce", "8h", 0.1807, 0.6807, 0], ["P", "4b", 0, 0.5, 0.25], ["N", "4c", 0, 0, 0], ["N", "16l", 0.1369, 0.6369, 0.3463]]}}, "notes_on_the_results": {"notes": ["Through its 10 N, Ce1 shares faces with 8 Ce, edges with 4 Ce and 4 P, and corners with 10 Ce. Through its 8 N, Ce2 shares faces with 9 Ce, edges with 2 P, and corners with 6 Ce and 2 P. Through its 4 N, P shares edges with 8 Ce, and corners with 4 Ce.", "The relaxed crystal is itself among the listed phases, one from Alexandria.", "The band gap is indirect, from a point near k = (0.12, 0.12, 1) to the zone-boundary point k = (0.5, 0.5, 0). Both edges of the gap belong to the majority spin. The least direct gap within one spin lies at a point near k = (0.31, 0.01, 1). Here k is in the reciprocal axes of the conventional cell."]}, "run_times": {"relaxation_and_ground_state": ["The learned potential PET-MAD, first guess at the structure, which DFT may not use (18 atoms): 15 s on 4 vCPUs (Intel Xeon).", "r²SCAN single point, 6 runs (18 atoms, spin-polarised): from 81 s to 3.5 min (both of those: 75 k-points, light settings) on 4 vCPUs (Intel Xeon), summing to 12 min.", "r²SCAN single point, 25 runs (spin-polarised): from 23 s (18 atoms, 128 k-points, light settings) to 14 min (36 atoms, 64 k-points, light settings) on 16 vCPUs, summing to 92 min.", "r²SCAN relaxation, 8 runs (18 atoms, spin-polarised): from 66 s (6×6×6 k-mesh, 2 steps) to 5.1 min (432 k-points, 8 steps) on 16 vCPUs (AMD EPYC), summing to 20 min.", "r²SCAN relaxation (36 atoms, 96 k-points, spin-polarised, 4 steps): 17 min on 32 vCPUs (Intel Xeon).", "r²SCAN single point (18 atoms, 128 k-points, light settings): 15 s on 4 vCPUs (Intel Xeon).", "r²SCAN single point, 2 runs (18 atoms, spin-polarised, light settings): 20 s (75 k-points) and 88 s (128 k-points) on 16 vCPUs.", "r²SCAN single point, with its SCF unconverged (36 atoms, 64 k-points, spin-polarised, light settings): 8.4 min on 16 vCPUs (Intel Xeon).", "r²SCAN relaxation, with its SCF unconverged (36 atoms, 96 k-points, spin-polarised): 3.8 min on 16 vCPUs (Intel Xeon).", "r²SCAN relaxation (18 atoms, 6×6×6 k-mesh, spin-polarised, 8 steps): 7.6 min on 16 vCPUs (Intel Xeon).", "r²SCAN single point with band energies, 3 runs (18 atoms, 6×6×6 k-mesh, spin-polarised): from 50 s (bands at 97 k-points) to 2.2 min (bands at 40 k-points) on 16 vCPUs, summing to 4.8 min.", "Together these used 47 vCPU-hours."]}}